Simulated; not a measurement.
{"formula": "Cs2CaMgSb2", "space_group": "P-4m2", "property": "refractive index and optical absorption", "method": {"name": "r²SCAN+rVV10 by independent particles, moved to HSE06's gap, without excitons, local fields, phonons or spin–orbit coupling", "program": "dft", "known_error": "In our tests on 54 crystals with direct gaps over 1.2 eV, it missed the refractive index measured below the gap by 3% on average, while Abbe numbers were about a quarter too high, and absorption near the edge was often only half the measured."}, "notes": ["If p, d or f levels of Sb form a band edge, spin–orbit coupling mixes them, which can shrink the spread between polarisations.", "The onsets share the error of HSE06's gap. In our tests on 150 semiconductors to which it gave 1 to 4 eV, HSE06 missed the measured gap by 0.3 eV on average, and was up to about 1 eV too narrow in ionic ones.", "The remaining notes are on the crystal's structure and ground state.", "The gap in r²SCAN+rVV10 is typically 20 to 30% too narrow, by our tests.", "With spin–orbit coupling a gap in r²SCAN+rVV10 is usually too narrow, so it needn't be nearer the real one than the gap without."], "caution": "Some of these results are doubtful; see the notes after them.", "structure": {"cell": {"a": 5.147, "c": 8.84}, "sites": [["Cs", "2g", 0, 0.5, 0.3624], ["Ca", "1a", 0, 0, 0], ["Mg", "1b", 0.5, 0.5, 0], ["Sb", "2g", 0, 0.5, 0.8134]], "relaxed_in": "r²SCAN+rVV10", "starting_structure": "a calculated one from the Open Quantum Materials Database"}, "values": {"refractive_index_at_long_wavelengths": 2.59, "electronic_permittivity": 6.72, "refractive_index_at_589_nm": 3.08, "refractive_index_at_589_nm_by_polarisation": {"across c": 3.11, "along c": 3.03}, "birefringence_at_long_wavelengths": 0.041, "birefringence_at_589_nm": 0.084, "abbe_number": null, "onset_of_direct_absorption_at_1_per_μm_eV": 2.08, "onset_above_band_gap_eV": 0.27, "onset_of_direct_absorption_at_10_per_μm_eV": 2.66, "direct_absorption_at_589_nm_per_μm": 1.0, "efficiency_of_an_ideal_solar_cell_0.5_μm_thick_by_direct_absorption_percent": 19.0}, "ground_state": {"method": "r²SCAN+rVV10", "program": "dft", "energy_above_hull_meV_per_atom": 7, "magnetic_order": "none"}, "notes_on_the_results": {"notes": ["Every transition is moved up by 0.23 eV, which makes the least direct gap 1.90 eV, as in HSE06. The band gap in HSE06 is 1.81 eV, and without phonons nothing is absorbed between the two.", "The transition across r²SCAN+rVV10's least direct gap, at Γ, is allowed: its Kane energy 2|p|²/m is 1.83 eV, as a mean over polarisations (2.7 across c and 0.00 along c). That is summed over the 2 transitions within about 0.03 eV of the lowest.", "Some polarisation reaches 1 per μm at 1.96 eV, and at 2.21 eV all of them do, a spread of 0.24 eV. By axis, it is first reached at 1.96 eV across c and 2.21 eV along c.", "Up to 9 eV, the mean ε₂, smoothed by 0.1 eV, has peaks of 14 at 3.8 eV and 2.6 at 7.2 eV.", "Light of 589 nm lies above the direct gap, so the index there is the real part of a complex one, which we haven't tested and which can change fast with the wavelength. The mean index rises by 0.5627 from 656 to 486 nm, for an Abbe number of 3.7, which doesn't count, since the crystal absorbs at or near those wavelengths.", "Sunlight (AM1.5G) offers 19.5 mA/cm² above the band gap of 1.81 eV, of which a film 500 nm thick on a mirror, with no reflection at its front, absorbs 13.8 by direct transitions. With only the radiative loss of a perfect absorber with that gap, a film's efficiency would be 19.0%.", "Spin–orbit coupling, which is left out, narrows the least direct gap by 0.18 eV, and may move the onsets by as much. The absorption at 589 nm could then be much stronger."]}, "run_times": {"this_property": ["HSE06 single point with band energies (6 atoms, 75 k-points, bands at 6 k-points): 13 s on 16 vCPUs (AMD EPYC).", "r²SCAN+rVV10 single point with independent-particle optics (6 atoms, 64 k-points, 79 bands, k·p interpolation between the k-points): 47 s on 4 vCPUs (Intel Xeon).", "r²SCAN+rVV10 single point with independent-particle optics (6 atoms, 64 k-points, 1 k-point for the optics, 19 empty bands): 22 s on 4 vCPUs (Intel Xeon).", "Together these used 8.1 vCPU-minutes."]}}